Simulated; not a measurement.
{"step": "Co(acac)2* → Co(CH3C(O)CHC(CH2)O)(acac)* + H*", "covered_by": "Si*, 22 in the cell, or 14.1 a nm²", "abbreviations": {"acac": "acetylacetonate, C5H7O2"}, "face": "CoSi(100)", "about": "Part of a network of reactions for the thermal atomic layer deposition of CoSi on itself. The slab was cut from the crystal at rev-vdW-DF2's lattice (a = 4.419 Å), and is 7.5 Å thick, with its lowest 50% of atoms held and Co and Si outermost. In rev-vdW-DF2 it had the lowest surface energy, by only 1 to 3%, of 29 endings of 6 low-index faces that aren't polar, each in its smallest cell, at chemical potentials midway between those of the film's equilibria with its two neighbouring solids. In rev-vdW-DF2's tests of this slab with Cl, CO and an adatom, a finer k-mesh than the energies' moved an energy of adsorption by up to 0.008 eV (0.5%), a wider cell (where the site was the same) by 0.005 eV (0.3%), and more held layers by 0.01 eV (0.7%), where the percentages are of those energies' mean size. The clean slab has no moment in rev-vdW-DF2, but r²SCAN+rVV10 has a magnetic state that is 20 meV an atom lower, which isn't used.", "method": "Plane-wave PAW DFT in our DFT code. rev-vdW-DF2 made the structures and vibrations, from starts that learned potentials proposed, and r²SCAN+rVV10, optB88-vdW and RPBE are single points on those structures. optB88-vdW is close kin to rev-vdW-DF2, so their agreement shows little. RPBE has no dispersion, so it binds large fragments too weakly, to the slab and to each other. A star marks what is adsorbed. Energies are electronic, with no zero-point energy unless they say so. PET-MAD ran with D3 dispersion. The slab is Co64Si64, with its lowest 64 atoms held, in a cell of 1.56 nm² by 27.5 Å, with a dipole correction. Its k-mesh is 2×2 shifted for structures and 2×2 shifted for energies, which are extrapolated from a Gaussian smearing of 0.2 eV. Each energy had a search for lower electronic states. rev-vdW-DF2's also tested for a magnet, and the other methods have spin only where it found one. In a bond or a structure the slab's atoms are marked (s) and the layer's (l), and z is from the slab's highest atom under the layer alone. Atoms count as bonded within 1.22 times the sum of their covalent radii plus 0.1 Å, and hollows of different stacking aren't told apart. Wavenumbers are with the slab held still, so by the reduced mass the stretch of a bond to one of its atoms is too low, by up to about half where that atom is much the lighter. The layer is held still too, so the stretch of a heavy atom's bond to one of its light atoms can be several times too low. The layer serves as the surface. Its atoms stay near their places in the lowest arrangement found in which all touch the slab, and none of the slab's moves by over about 1.8 Å. Each energy is taken against that layer alone. Whatever the equation names is added to the whole layer. Whether such a layer would form, or last at a process's temperature, isn't tested here. Each reactant and product is at its lowest found, in a cell of its own with the whole layer.", "the_layer_alone_in_rev-vdW-DF2": {"copies_by_their_bonds": {"Si to 1 Co and 1 Si": 10, "Si to 2 Co and 2 Si": 4, "Si to 2 Co and 3 Si": 2, "Si to 1 Co": 2, "Si to 2 Co and 1 Si": 2, "Si to 1 Si": 2}, "contacts_of_bonding_length_between_copies": {"Si–Si": 30}}, "search": "The learned potential PET-MAD began 18 scans and 40 guesses with the bonds half made, and refined the lowest. DFT tried 1 of its lowest paths, and a lower one may exist. Moves between sites are taken to be faster than the step.", "known_errors": ["Against 15 barriers of small molecules on Ru, Rh, Ir and NiAl, derived from measurements (three are those of functionals that match molecular beams, one of them RPBE), the mean absolute error was 0.41 eV (46% of the mean size) in rev-vdW-DF2, 0.50 (55%) in r²SCAN+rVV10, 0.35 (39%) in optB88-vdW and 0.16 (18%) in RPBE. On average rev-vdW-DF2 put the 7 from the gas 0.56 eV (77%) too low, the 5 splittings on the surface 0.29 eV (31%) too low and the 3 recombinations 0.28 eV (22%) too high. In rev-vdW-DF2, 29 differences between them of over 0.2 eV (0.87 on average) were 58% off, and 86% had the right sign. So rev-vdW-DF2 missed our pass mark (0.2 eV and 25%, with differences under 50% off and 85% right in sign). RPBE met it. Trends between faces are barely tested. No measured case had a halogen, a precursor or a large ligand, or was on Mo or a silicide.", "In all 26 whole reactions that were checked against tabulated enthalpies (of metal halides, carbonyls and RuO₄), all four methods put the way from the gaseous precursor to the film too far uphill, by a mean 1.6 to 1.9 eV a molecule (47% to 57% of the mean size). Their spread doesn't show this error, and how it's shared among the steps is unknown.", "That check is of clean faces. Among spectators only two values were checked, water's binding among O on Ru and CO's barrier to burning among O on Rh (with 0.44 of a layer, against the measured 0.5), and the mean absolute error was 0.18 eV (20% of the mean size) in rev-vdW-DF2, 0.33 (37%) in r²SCAN+rVV10, 0.18 (21%) in optB88-vdW and 0.27 (30%) in RPBE. These are too few for a pass.", "A lower arrangement may exist. A fragment that is no step's reactant has seldom had such a start.", "Of 161 random states and tops on covered faces, a search twice as long from another seed found one lower by over 0.1 eV for 29 (18%), by 1.12 eV at most, and only a higher one for 25. It found one for 1 of the 2 that had none.", "In 14 random cases with no spin in the narrower cells, VASP's r²SCAN+rVV10 gave the saddles' heights over their two ends within 0.008 eV of this program's on average (1.0% of their mean size), and 0.04 eV at worst."], "outcome": "The top is a saddle that was converged on DFT's forces, with a negative curvature along its mode. DFT relaxations from its two sides gave the structures before and after it. Those could stop at 0.05 eV/Å, so either may be a shelf and no true minimum.", "top_above_the_reactants_eV": {"covered": {"rev-vdW-DF2": 1.26, "r²SCAN+rVV10": 1.18, "optB88-vdW": 1.18, "RPBE": 1.26, "range": "0.08 eV, 7% of their mean size (0.08 eV without RPBE)"}, "clean": {"rev-vdW-DF2": 0.61, "r²SCAN+rVV10": 0.55, "optB88-vdW": 0.72, "RPBE": 0.86}}, "top_above_the_free_molecule_eV": {"covered": {"rev-vdW-DF2": -1.1, "r²SCAN+rVV10": -0.89, "optB88-vdW": -1.31, "RPBE": 1.55, "range": "2.86 eV, 236% of their mean size (0.42 eV without RPBE)", "signs": "differ, but only by RPBE's"}, "clean": {"rev-vdW-DF2": -2.29, "r²SCAN+rVV10": -2.26, "optB88-vdW": -2.31, "RPBE": 0.64}}, "rise_of_the_top_from_the_clean_face_eV": {"rev-vdW-DF2": 1.18, "r²SCAN+rVV10": 1.37, "optB88-vdW": 1.01, "RPBE": 0.91, "range": "0.46 eV, 41% of their mean size (0.36 eV without RPBE)", "signs": "agree"}, "rates": {"about": "By transition-state theory, at kT/h over the highest in free energy of the top and the two sides, with no tunnelling, diffusion or count of equivalent paths. Where two fragments meet, a constant is per site, and is to be multiplied by both coverages. The adsorbate's atoms vibrate harmonically on a rigid slab, with imaginary modes and those under 50 cm⁻¹ raised to that, which understates the entropy of what is loosely bound. They leave out the layer's own vibrations and the entropy of its arrangements. The products apart have no energy here, so no rise to them is counted.", "°C": [200, 300, 400], "forward": {"rev-vdW-DF2_zero_point_change_to_the_top_eV": -0.16, "rev-vdW-DF2_prefactor_over_the_top_at_300_°C_per_s": "1.0e+12", "log10_rate_constant_per_s": {"rev-vdW-DF2": [0.4, 2.4, 3.9], "r²SCAN+rVV10": [1.2, 3.1, 4.4], "optB88-vdW": [1.2, 3.1, 4.5], "RPBE": [0.3, 2.4, 3.8], "range": [0.9, 0.7, 0.7], "range_without_RPBE": [0.8, 0.7, 0.6]}}, "from_the_gas": {"about": "Of an ideal gas that is trapped at every collision, and then either leaves or takes this step, on 15 sites a nm².", "collisions_per_site_and_s_at_10_Pa": [5000.0, 4600.0, 4200.0], "log10_chance_per_collision": {"rev-vdW-DF2": [0.0, 0.0, -0.1], "r²SCAN+rVV10": [0.0, -0.1, -0.9], "optB88-vdW": [0.0, 0.0, 0.0], "RPBE": [-23.7, -21.0, -19.1], "range": [23.7, 21.0, 19.1], "range_without_RPBE": [0.0, 0.1, 0.9]}}}, "in_rev-vdW-DF2": {"apart": {"Co(acac)2*": "Co to 1 Si; C to 1 Si (×2); O to 1 Si", "H*": "H to 1 Si"}, "along_the_path": {"before": {"eV_against_the_top_on_the_structures_mesh": -1.24, "parting_C11–H14_Å": 1.1, "bonded": "Co to 1 Si; C to 1 Si (×2); O to 1 Si"}, "top": {"eV_against_the_top_on_the_structures_mesh": 0.0, "parting_C11–H14_Å": 1.74, "bonded": "Co to 1 Si; C to 1 Si (×2); O to 1 Si; H to 1 Si"}, "after": {"eV_against_the_top_on_the_structures_mesh": -0.27, "parting_C11–H14_Å": 2.69, "bonded": "Co to 2 Si; C to 1 Si (×2); O to 1 Si; H to 1 Si"}}, "at_the_top": {"bonds_to_the_slab_Å": {"Co1–Si(l)": [2.25], "C6–Si(l)": [1.93], "O7–Si(l)": [1.76], "C8–Si(l)": [1.98], "H14–Si(l)": [1.61]}, "own_bonds_Å": {"C2–C6": 1.51, "Co1–O7": 2.05, "C6–O7": 1.49, "C6–C8": 1.53, "C8–C10": 1.5, "C10–C11": 1.39, "Co1–O15": 1.88, "C10–O15": 1.3, "C16–C20": 1.5, "Co1–O21": 1.84, "C20–O21": 1.29, "C20–C22": 1.4, "C22–C24": 1.4, "C24–C25": 1.5, "Co1–O29": 1.84, "C24–O29": 1.29}, "bader_charge_e": -2.43, "bader_charges_e": {"Co1": 0.85, "C2": 0.03, "C6": -0.19, "O7": -1.23, "C8": -0.57, "C10": 0.69, "C11": -0.09, "O15": -1.08, "C16": 0.01, "C20": 0.72, "O21": -1.06, "C22": -0.05, "C24": 0.71, "C25": 0.01, "O29": -1.09}, "work_function_eV": {"the_layer_alone": 4.49, "with_it": 4.06}, "wavenumbers_cm-1": "543i 33 67 82 85 99 104 125 138 149 168 174 182 197 210 228 257 273 283 297 315 350 367 394 419 427 441 471 501 527 581 591 607 639 659 681 690 731 751 771 776 840 852 926 928 933 984 992 1002 1002 1004 1013 1061 1097 1130 1166 1178 1242 1274 1300 1340 1345 1351 1380 1399 1403 1414 1419 1420 1432 1432 1498 1504 1514 2923 2926 2937 2941 2992 3002 3002 3010 3035 3037 3046 3098 3137", "structure_Å": "Co1 0.00 0.00 3.95; C2 -2.26 2.95 4.81; H3 -2.33 4.05 4.80; H4 -3.24 2.54 5.06; H5 -1.54 2.66 5.59; C6 -1.81 2.46 3.45; O7 -1.74 0.98 3.49; C8 -0.46 3.02 2.97; H9 -0.58 4.10 2.79; C10 0.63 2.79 3.98; C11 1.25 3.90 4.56; H12 0.69 4.83 4.63; H13 2.07 3.74 5.26; H14 1.85 4.67 3.12; O15 0.98 1.58 4.27; C16 3.07 -2.54 5.08; H17 3.23 -2.47 6.16; H18 3.24 -3.58 4.77; H19 3.81 -1.88 4.58; C20 1.67 -2.09 4.75; O21 1.57 -0.85 4.43; C22 0.60 -2.97 4.88; H23 0.80 -3.99 5.20; C24 -0.74 -2.57 4.77; C25 -1.84 -3.47 5.27; H26 -1.60 -4.52 5.11; H27 -2.79 -3.22 4.77; H28 -1.98 -3.30 6.35; O29 -1.12 -1.42 4.33; Si(l) 0.33 -0.14 1.73; Si(l) -2.98 2.79 1.95; Si(l) -2.07 0.37 1.86; Si(l) -0.03 2.18 1.23; Si(l) 2.35 5.17 1.68"}}, "notes": ["Each method takes the free molecule at its own lowest spin, with 1 unpaired electron in rev-vdW-DF2, but 3 in r²SCAN+rVV10. On the surface they all began from rev-vdW-DF2's spin, so one that favours another may bind it too weakly, by up to several tenths of an eV.", "In RPBE the reactant lies above the free molecule at this structure, so barriers and rates from that state mean little there."], "doubts": ["Some of these results are doubtful; see the notes after them."], "notes_on_the_results": {"doubts": ["Co(acac)2* moves distant atoms of the slab or the layer by up to 0.44 Å, so its energy may include a change of the face itself.", "In rev-vdW-DF2 1 of 4 starts of Co(acac)2* didn't stay as they were. The lowest of those moved an atom of the surface by 2.0 Å, 0.15 eV above the given state.", "The top moves an atom of the slab or the layer by 0.83 Å, so it doesn't simply lie on the face as that was cut."]}, "run_times": ["a search for a fragment's layers with the learned potential PET-MAD (160 atoms): 7,965 s on 16 vCPUs (AMD EPYC).", "anneals by molecular dynamics, and relaxations with a learned potential, and not DFT (150 atoms): 121 s on one shared H100.", "relaxations with a learned potential, and not DFT (150 atoms): 2 s on one shared H100.", "rev-vdW-DF2 relaxation of a slab in our DFT code, 5 runs (150 atoms): 144 to 371 s each on 16 vCPUs (AMD EPYC, Intel Xeon).", "rev-vdW-DF2 single point on a slab in our DFT code, with a search for lower electronic states, 4 runs (150 to 179 atoms): 63 to 2,925 s each on 16 vCPUs (AMD EPYC, Intel Xeon).", "a search for a fragment's poses with the learned potential PET-MAD (179 atoms): 3,192 s on 16 vCPUs (AMD EPYC).", "a search for a step's saddles with the learned potential PET-MAD (179 atoms): 3,380 s on 16 vCPUs (Intel Xeon).", "rev-vdW-DF2 search for a saddle and its ends in our DFT code, with the learned potential PET-MAD choosing the steps (179 atoms): 1,531 s on 16 vCPUs (Intel Xeon).", "r²SCAN+rVV10 single point on a slab in our DFT code, with a search for lower electronic states, 2 runs (150 to 179 atoms): 338 to 687 s each on 16 vCPUs (AMD EPYC, Intel Xeon).", "optB88-vdW single point on a slab in our DFT code, with a search for lower electronic states, 2 runs (150 to 179 atoms): 79 to 111 s each on 16 vCPUs (AMD EPYC, Intel Xeon).", "RPBE single point on a slab in our DFT code, with a search for lower electronic states, 2 runs (150 to 179 atoms): 70 to 182 s each on 16 vCPUs (AMD EPYC, Intel Xeon).", "rev-vdW-DF2 force constants of an adsorbate by finite differences in our DFT code, 5 runs (179 atoms): 1,419 to 2,910 s each on 16 vCPUs (AMD EPYC, Intel Xeon)."]}